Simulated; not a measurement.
{"formula": "HfPdSi", "space_group": "Pnma", "property": "plasma frequency and Fermi velocity", "method": {"name": "r²SCAN", "program": "The DFT code and BoltzTraP2 26.3.1", "known_error": "In our tests on 28 metals, its plasma frequencies missed the measured ones by 13% in the median and were mostly too high, most of all in the magnets Fe and FeSn, at 1.7 and 2.6 times the measured."}, "notes": ["BoltzTraP2 interpolated the bands from 3312 irreducible k-points. The sums over the Fermi surface are at 300 K, without spin–orbit coupling. The plasma frequency is Drude's, unscreened. All electrons are taken to have one mean free path λ, which isn't calculated. Correlations that make electrons heavier are left out."], "caution": "Some of these results are doubtful; see the notes after them.", "structure": {"cell": {"a": 6.572, "b": 3.869, "c": 7.563}, "sites": [["Hf", "4c", 0.0274, 0.25, 0.1792], ["Pd", "4c", 0.1425, 0.25, 0.5621], ["Si", "4c", 0.2587, 0.25, 0.876]], "relaxed_in": "r²SCAN", "starting_structure": "a measured one from the Crystallography Open Database"}, "values": {"plasma_frequency_eV": 1.05, "rms_fermi_velocity_1e5_m_per_s": 3.69, "resistivity_times_mean_free_path_1e-16_ohm_m2": 169, "lowest_plasma_frequency_eV": 0.87, "highest_plasma_frequency_eV": 1.25, "resistivity_times_mean_free_path_along_best_axis_1e-16_ohm_m2": 125, "resistivity_times_mean_free_path_along_worst_axis_1e-16_ohm_m2": 237}, "ground_state": {"method": "r²SCAN", "program": "dft", "energy_above_hull_meV_per_atom": 0, "magnetic_order": "none"}, "notes_on_the_results": {"notes": ["The plasma frequency is 1.25 eV along b, 1.00 along a and 0.87 along c, with a root mean square of 1.05.", "The resistivity times λ is 125 × 10⁻¹⁶ Ω m² along b, 182 along a and 237 along c, with a harmonic mean of 169.", "In this method it has few carriers, whose number rests on a slight overlap of the bands, so these figures are only rough.", "The remaining notes are on the crystal's structure and ground state.", "Learned potentials relaxed some other structures of this formula and put them higher, and DFT didn't calculate them, so one may still be lower."]}, "run_times": {"this_property": ["r²SCAN single point with band energies, 11 runs (12 atoms, 240 k-points): from 9 s (bands at 81 k-points) to 35 s (bands at 1,232 k-points) on 16 vCPUs (AMD EPYC), summing to 3.7 min.", "BoltzTraP2, band interpolation and Boltzmann transport, 4 runs (12 atoms, 6 bands): from 2 s (81 irreducible k-points) to 10 s (1,232 irreducible k-points) on 4 vCPUs (AMD EPYC), summing to 19 s.", "BoltzTraP2, band interpolation and Boltzmann transport (12 atoms, 6 bands, 3,312 irreducible k-points): 39 s on 32 vCPUs (AMD EPYC).", "Together these used 82 vCPU-minutes."]}}